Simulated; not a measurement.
{"kind": "the pinning of a ferroelectric domain wall by a point defect", "material": "LiNbO₃", "phase": "the lithium niobate structure (R3c, on hexagonal axes), whose non-polar parent is R-3c", "condition": "on its own relaxed lattice", "wall": "180° wall on (11-20), the Y wall", "defect": "Sc in place of Li, with a charge of +2", "site": "at (0.25, 0.25, 0.25) of the non-polar parent's rhombohedral cell", "method": "Plane-wave PAW DFT at 0 K, with no applied field and no zero-point energy, in our DFT code, whose builds are named with the runs below. The main method is r²SCAN+rVV10, on whose forces the structures were relaxed. The periodic cell has 220 sites and two walls, and is 28 Å long. Its vectors are held at the clean cell's, midway through a step. The defect repeats every 8.9 Å along the wall, one to 82 Å², and every energy is for that area. A uniform background balances its charge, with no correction. Its images make a charged sheet, whose field can attract a wall that is more polarisable than a domain. One wall was put at 4 places, 2.6 Å apart. At each, the defect began on its own site, wherever the switching had carried that, and its diffusion wasn't searched. Deep in a domain the defect lies 9.0 Å or more from either wall. Each time DFT relaxed it, the learned potential PET-MAD then relaxed 11 shaken copies, and DFT tried the lowest other forms that it found, and those from the wall's other places, if any. Switching carries the defect along, and a wall that leaves it behind wasn't calculated. A wall's stated distance leaves out any slide or lean of under a fifth of a step. At its lowest place, the host's moves and any empty site count from a clean cell whose wall lies only about there, which can shift them by 0.1 Å or more. A climbing elastic band joins each place to the next. It began on the clean wall's path, and on another too where PET-MAD found a lower one from other orders of the moving rows. The values in r²SCAN, PBEsol, LDA and HSE06 are single points on the main method's structures, stretched to each one's own lattice, which tend to agree better than separate relaxations would. A step has separate humps for Li's and Nb's crossings, and the LDA's higher one can differ from the main method's, so no barrier is given in the LDA, and its energies at the bands' tops may lie under its own tops. Our DFT code's energies are on a shifted 2×2×1 k-mesh, at a cutoff of 540 eV (510 in HSE06). Its search for lower electronic states was on for each of those points, which were closed shells, without spin.", "numerical_checks": "For 55 cases in AlN, GaN and ZnO, a cell of 1.5 or 2 times the area, with longer columns, changed 54 bindings by 0.012 eV on average (7% of their mean size, and 0.15 eV at most, though some under 0.04 eV rose by half or more), and one by 0.22 eV, or 46% (GaN's N vacancy with a charge of +3, which took another form in the wider cell). But the barrier through the defect, less the clean wall's, fell in 46 of the 47 that have one, on average by about 100% of its mean size, and in nine enough to change its sign. For three defects in PbTiO₃, at 2.25 times the area, those two changes were 27% and 87%. For six at HfO₂'s Pbca wall, at twice the area, they were 7% and 104%, and for a charged vacancy the second changed sign. At another of HfO₂'s (010) walls three bindings fell by 8 to 38%, most for a charged vacancy that had held the wall partway through a step. So barriers, and such bindings, hold only for the cell that is named. Other walls of fluorites, and the niobates, hadn't been compared so. In 16 cases VASP's bindings on the same structures differed by 4% on average. Three times as many shaken copies changed none of 15 defects in AlN, HfO₂ and PbTiO₃ by over 1 meV, but shakes can miss a lower form altogether. Only fluorites can have had such starts, and the method says if they did. ", "series": ["The 180° wall on (11-20), the Y wall, in LiNbO₃, on its own relaxed lattice, with a defect at (0.25, 0.25, 0.25) of the non-polar parent's rhombohedral cell, in a supercell of 220 sites, changing the defect"], "lab_check": "No measured barrier or binding energy was found, nor any directly measured wall energy, so those are unchecked. The main method met all three marks on walls' structure, which were set beforehand. Across LiNbO₃'s Y wall Nb's shift changes by 55.5 pm, against an imaged 55 (1% more), and goes from −90% to +90% in 4.8 Å, against 2.6 to 5.2 (arXiv:1807.06525). The Y wall is 11% lower than the X wall, and is the one that real domains favour (as quoted in arXiv:1611.02059).", "frame": "The wall lies in the xy plane, with the domain A above it and B below, and a step moves it upwards, so that B grows. From the non-polar parent, A's cations are shifted against its anions towards +x, and B's towards −x, and at a 90° wall both towards +z as well. A row is a line of atoms along x.", "meanings": "The binding energy is how far the lowest of the wall's places lies below the defect deep in the domain that it prefers. It's about zero or negative for a defect that repels the wall. The highest climb is the largest rise from any place to a later one as the wall passes, where steps beyond those calculated are taken to have the clean barrier.", "binding_energy_eV": {"r²SCAN+rVV10": 0.021, "r²SCAN": 0.018, "PBEsol": 0.017, "LDA": 0.019, "HSE06": 0.016}, "energy_deep_in_B_less_that_deep_in_A_eV": {"r²SCAN+rVV10": 0.0, "r²SCAN": -0.001, "PBEsol": 0.0, "LDA": 0.002, "HSE06": -0.002}, "clean_wall's_barrier_eV": {"r²SCAN+rVV10": 0.212, "r²SCAN": 0.214, "PBEsol": 0.172}, "barrier_of_the_step_through_the_defect_upwards_and_downwards_eV": {"r²SCAN+rVV10": [0.613, 0.654], "r²SCAN": [0.627, 0.674], "PBEsol": [0.564, 0.602], "HSE06": [0.639, 0.693]}, "highest_climb_to_pass_the_defect_upwards_and_downwards_eV": {"r²SCAN+rVV10": [0.73, 0.72], "r²SCAN": [0.746, 0.739], "PBEsol": [0.673, 0.66], "HSE06": [0.76, 0.758]}, "as_the_wall_passes": {"states": ["defect deep in A", "wall 3.9 Å below the defect", "top of band 1", "wall 1.3 Å below the defect", "top of band 2", "wall 1.3 Å above the defect", "top of band 3", "wall 3.8 Å above the defect", "defect deep in B"], "energies_eV": {"r²SCAN+rVV10": [0.0, -0.021, 0.129, 0.096, 0.71, 0.055, 0.212, -0.01, 0.0], "r²SCAN": [0.0, -0.019, 0.128, 0.101, 0.728, 0.054, 0.195, -0.012, -0.001], "PBEsol": [0.0, -0.017, 0.117, 0.092, 0.656, 0.053, 0.18, -0.004, 0.0], "LDA": [0.0, -0.019, 0.108, 0.079, 0.637, 0.057, 0.204, 0.005, 0.002], "HSE06": [0.0, -0.018, 0.122, 0.104, 0.742, 0.05, 0.172, -0.015, -0.002]}}, "in_r²SCAN+rVV10": {"clean_wall_energy_mJ_per_m2": 174, "single_domain": {"lattice_Å": {"a": 5.117, "c": 13.838}, "change_of_polarisation_as_the_wall_passes_by_Berry_phases_µC_per_cm2": 165.4}, "deep_in_A": {"Sc in place of Li": {"distances_to_the_nearest_counter_ions_Å": [2.04, 2.04, 2.05, 2.15, 2.16, 2.17], "Bader_charge": 2.1}, "furthest_move_of_a_host_atom": "Nb, by 0.16 Å"}, "deep_in_B": {"Sc in place of Li": {"distances_to_the_nearest_counter_ions_Å": [2.04, 2.04, 2.05, 2.15, 2.16, 2.17], "Bader_charge": 2.1}, "furthest_move_of_a_host_atom": "Nb, by 0.15 Å"}, "at_the_lowest_of_the_wall's_places": {"Sc in place of Li": {"distances_to_the_nearest_counter_ions_Å": [2.03, 2.04, 2.05, 2.14, 2.15, 2.2], "Bader_charge": 2.09}, "furthest_move_of_a_host_atom": "Nb, by 0.15 Å"}}, "from_the_last_filled_level_to_the_first_empty_one_on_the_k-mesh_deep_in_A_deep_in_B_and_at_the_lowest_place_eV": {"r²SCAN+rVV10": [3.64, 3.64, 3.55], "HSE06": [4.63, 4.63, 4.53], "with_the_walls_and_no_defect": {"r²SCAN+rVV10": 3.61, "HSE06": 4.6}}, "structure_in_r²SCAN+rVV10": {"about": "The atoms within 3.9 Å of the defect at the lowest of the wall's places, in Å from it.", "atoms": ["Sc 0.000 0.000 0.000", "O -0.751 1.609 0.992", "O -0.686 -0.005 -1.917", "O -0.730 -1.690 0.905", "O 1.539 1.175 -0.913", "O 1.501 0.154 1.533", "O 1.530 -1.448 -0.620", "Nb 3.067 -0.021 -0.021", "Nb 0.692 1.546 2.631", "Nb 0.698 1.423 -2.723", "Nb 0.703 -3.079 0.013", "O -0.639 2.707 -1.618", "O -0.715 0.011 3.206", "O -0.692 -2.837 -1.569", "O -2.971 1.479 -0.685", "O -3.010 -0.218 1.609", "O -2.999 -1.341 -1.024", "Nb -1.667 3.021 -0.084", "Nb -1.648 -1.506 2.642", "Nb -1.671 -1.591 -2.639", "Li -2.259 1.354 -2.571", "Li 2.300 2.879 -0.038", "Li 2.285 -1.469 2.547", "Li -2.313 1.475 2.520", "Li 2.258 -1.569 -2.529", "Li -2.330 -2.938 -0.008", "O 1.594 2.991 1.876"]}, "run_times": ["r²SCAN+rVV10 relaxation of the unit cell in our DFT code, with starts or steps proposed by the learned potential PET-MAD, and its Berry phases (10 atoms): 77 s on 8 vCPUs (AMD EPYC).", "r²SCAN+rVV10 relaxations and elastic bands of a clean wall in our DFT code, with starts or steps proposed by the learned potential PET-MAD (110 atoms): 1,343 s on 8 vCPUs (AMD EPYC).", "r²SCAN+rVV10 single points in our DFT code, with a search for lower electronic states, 3 runs (110 to 220 atoms): 279 to 4,289 s each on 16 vCPUs (AMD EPYC, Intel Xeon).", "r²SCAN+rVV10 relaxations and elastic bands of the clean wall in the defect's cell, in our DFT code, with starts or steps proposed by the learned potential PET-MAD (220 atoms): 1,283 s on 32 vCPUs (AMD EPYC).", "r²SCAN+rVV10 relaxations of the defect with the wall at one place, in our DFT code, with starts or steps proposed by the learned potential PET-MAD, 6 runs (220 atoms): 220 to 720 s each on 16 vCPUs (AMD EPYC, Intel Xeon).", "r²SCAN+rVV10 relaxations in our DFT code, where the defect's forms at the wall's places differed, from each other's: 14 s on 16 vCPUs (Intel Xeon).", "r²SCAN+rVV10 elastic bands of one step of the wall, in our DFT code, with starts or steps proposed by the learned potential PET-MAD, 3 runs (220 atoms): 1,677 to 8,701 s each on 16 vCPUs (Intel Xeon).", "r²SCAN relaxation of the unit cell in our DFT code, with starts or steps proposed by the learned potential PET-MAD, and its Berry phases (10 atoms): 94 s on 8 vCPUs (AMD EPYC).", "r²SCAN single points in our DFT code, with a search for lower electronic states, 2 runs (220 atoms): 487 to 1,933 s each on 16 vCPUs (AMD EPYC, Intel Xeon).", "PBEsol relaxation of the unit cell in our DFT code, with starts or steps proposed by the learned potential PET-MAD, and its Berry phases (10 atoms): 50 s on 8 vCPUs (AMD EPYC).", "PBEsol single points in our DFT code, with a search for lower electronic states, 2 runs (220 atoms): 149 to 436 s each on 16 vCPUs (AMD EPYC, Intel Xeon).", "LDA relaxation of the unit cell in our DFT code, with starts or steps proposed by the learned potential PET-MAD, and its Berry phases (10 atoms): 43 s on 8 vCPUs (AMD EPYC).", "LDA single points in our DFT code, with a search for lower electronic states, 2 runs (220 atoms): 140 to 240 s each on 16 vCPUs (AMD EPYC).", "HSE06 relaxation of the unit cell in our DFT code, with starts or steps proposed by the learned potential PET-MAD (10 atoms): 138 s on 8 vCPUs (AMD EPYC).", "HSE06 single points in our DFT code, with a search for lower electronic states (220 atoms): 99 s on one H200.", "HSE06 single points in our DFT code, with a search for lower electronic states (220 atoms): 164 s on one H100."]}